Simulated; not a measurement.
{"formula": "PmScNpO6", "space_group": "P-31c", "property": "effective masses", "method": {"name": "r²SCAN without spin–orbit coupling or phonons, as the bare bands' conductivity masses, averaged over each edge's carriers at 300 K", "program": "Our DFT code and BoltzTraP2 26.3.1"}, "notes": ["A carrier's mass is the harmonic mean over directions.", "The distance to the next band is the least at one k-point, among the states within 0.1 eV of the edge.", "A density-of-states mass is that of one band with both spins which would hold as many carriers.", "Real 4f levels, which are left out, can lie within the gap, and then take the place of a band edge.", "The moments are held in their order, which a real crystal may have lost at 300 K. Another order, even of nearly the same energy, can halve or double a heavy mass.", "Values are capped at 50 mₑ. A heavier mass is only rough, and the interpolation's noise can make it far too light.", "In reality an actinide's 5f bands are much changed by spin–orbit coupling and by correlation, which are left out, so the figures for any edge that is made of them are only a rough guide.", "Coordinates of k are in the reciprocal axes of the conventional cell.", "The remaining notes are on the crystal's structure and ground state.", "Pm is calculated as trivalent, with its 4f electrons held in the core, so their moment and levels are left out. Its PAW file is pslibrary's, regenerated with an added f projector that was set by agreement with VASP.", "A partly filled 5f shell has several states in r²SCAN, and a calculation can end in one that is up to 0.1 eV per atom above the lowest, with another gap and another ranking of the magnetic orders.", "The ground state's moments on neptunium are the spins alone, without the orbital moments that spin–orbit coupling brings. The real moments on neptunium, and their order, may be quite different, or they may vanish.", "r²SCAN puts the filled 5f levels of neptunium too high and the empty ones too low, so the real gap may be much wider than r²SCAN's, as it was by 1.5 to 2 eV in our tests of three dioxides.", "With spin–orbit coupling a gap in r²SCAN is usually too narrow, so it needn't be nearer the real one than the gap without.", "The ground state's values with spin–orbit coupling are our DFT code's without it, plus the changes that VASP finds in r²SCAN, since our DFT code can't add it with our PAW files that hold 4f electrons in the core.", "r²SCAN can choose the wrong magnetic order, or give one to a crystal that really has none."], "caution": "Some of these results are doubtful; see the notes after them.", "structure": {"cell": {"a": 5.523, "c": 9.819}, "sites": [["Pm", "2b", 0, 0, 0], ["Sc", "2c", "1/3", "2/3", 0.25], ["Np", "2d", "2/3", "1/3", 0.25], ["O", "12i", 0.0067, 0.3595, 0.6392]], "relaxed_in": "r²SCAN", "starting_structure": "a calculated one from the Alexandria database"}, "values": {"electron_mass_mₑ": 20, "electron_masses_by_direction_mₑ": {"in the ab plane": 17, "along c": 29}, "electron_density_of_states_mass_mₑ": 17, "effective_density_of_conduction_states_at_300_K_per_cm3": 1.8e+21, "conduction_bottom_at": "near k = (0.29, 0, 0)", "distance_to_the_next_conduction_band_of_its_spin_eV": 0.0, "distance_to_the_conduction_bottom_of_the_other_spin_eV": 0.08, "hole_mass_mₑ": "over 50", "hole_masses_by_direction_mₑ": {"in the ab plane": "over 50", "along c": "over 50"}, "hole_density_of_states_mass_mₑ": 34, "effective_density_of_valence_states_at_300_K_per_cm3": 5e+21, "valence_top_at": "M", "distance_to_the_next_valence_band_of_its_spin_eV": 0.0, "distance_to_the_valence_top_of_the_other_spin_eV": 0.66}, "ground_state": {"method": "r²SCAN", "program": "our DFT code", "energy_above_hull_meV_per_atom": 10, "magnetic_order_without_4f_moments": "ferromagnetic", "kind_of_order_is_decided_in_this_method": false}, "notes_on_the_results": {"notes": ["The valence band comes within 0.02 eV of its top at a point near k = (0.29, 0, 0) too.", "Holes, whose edge lies at M: 160 mₑ in the ab plane and 97 along c, with a harmonic mean of 130. Their band comes within 0.02 eV of that edge at a point near k = (0.29, 0, 0), where the gap counts as direct. Their density-of-states mass, that of one band with both spins which would hold as many carriers as all their valleys do, is 34.1 mₑ. At the edge's own wavevector, the next band of its spin lies 0.01 eV lower. Among the states within 0.1 eV of the edge, that vertical distance falls to zero. The other spin's edge lies about 0.66 eV lower.", "HSE06 puts the valence top at Γ, so the holes' masses may differ from these.", "The gap of these bands, 2.16 eV, is well under HSE06's, 3.89, so their edges may be other states than the real ones, or have other shapes.", "The interpolation failed our checks on a uniform k-mesh of 320 points, so these masses are from one of 600, with any finer points near the band edges.", "The remaining notes are on the crystal's structure and ground state.", "The magnetic order is undecided, since the lowest states are too close to rank with confidence.", "The ground state's band edges weren't searched for again with spin–orbit coupling, so its gap with that may be too wide."], "on_the_method": {"known_error": "We have no test on magnets or on bands as narrow as its electrons' and holes', whose masses depend strongly on the functional, and whose real carriers often hop as small polarons."}}, "run_times": {"this_property": ["Our DFT code, r²SCAN single point with band energies, 11 runs (18 atoms, 196 k-points, spin-polarised): from 10 s (bands at 2 k-points) to 81 s (bands at 320 k-points) on 16 vCPUs, summing to 6.6 min.", "BoltzTraP2, band interpolation and Boltzmann transport, 2 runs (18 atoms, 18 bands): 6 s (51 irreducible k-points) and 16 s (801 irreducible k-points) on 4 vCPUs (AMD EPYC).", "Together these used 1.8 vCPU-hours."]}}